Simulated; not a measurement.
{"formula": "NaScTe2", "space_group": "R-3m", "property": "relaxed structure and formation energy", "method": {"name": "r²SCAN+rVV10", "program": "dft"}, "notes": ["A learned potential took the relaxation's first steps, and DFT finished it. No distortion of lower symmetry was looked for, except any that an order of spins or orbitals brings, so the crystal may be unstable against one.", "The values with spin–orbit coupling rest on a further run, with no atom moved. All the others leave it out.", "The hull is built from a list of measured and predicted phases of these elements, in the same method. Most of those were relaxed by a learned potential and then loosely by DFT, which in a few left the potential's cell as it was.", "In our tests the cohesive energies of 22 transition metals missed by 0.4 eV per atom on average, and a compound carries its elements' errors in proportion.", "The formation energy is relative to bcc Na, hcp Sc (ferromagnetic in r²SCAN+rVV10, unlike the real metal; the moments lower that metal by about 40 meV per Sc atom) and trigonal Te.", "Our list of phases has no other structure of this formula, so none was compared.", "Without spin–orbit coupling, a narrow gap in r²SCAN+rVV10 of a compound of Sb, Te, Hg or Tl can be too wide as well as too narrow.", "With spin–orbit coupling a gap in r²SCAN+rVV10 is usually too narrow, so it needn't be nearer the real one than the gap without."], "values": {"formation_energy_eV_per_atom": -1.41, "energy_above_hull_meV_per_atom": 0, "cohesive_energy_eV_per_atom": 4.0, "band_gap_eV": 0.95, "gap_is_direct": false, "least_direct_gap_eV": 1.53, "density_g_per_cm3": 4.72, "volume_Å3_per_atom": 28.43, "magnetic_order": "none", "formation_energy_with_spin_orbit_eV_per_atom": -1.401, "band_gap_with_spin_orbit_eV": 0.65, "least_direct_gap_with_spin_orbit_eV": 1.23, "dimensions_of_bonding": 3, "is_polar": false, "nearest_neighbours_Å": {"Sc–Te": 2.94, "Na–Te": 3.18}, "neighbours": {"Na": "6 Te at 3.18 Å [NaTe₆ octahedron, angles 83 to 97°]", "Sc": "6 Te at 2.94 Å [ScTe₆ octahedron]", "Te": "3 Sc at 2.94 Å and 3 Na at 3.18 Å"}, "lowest_mixture_of_other_formulas": [{"formula": "Sc2Te3", "space_group": "Fddd", "share_of_atoms": 0.625, "formation_energy_eV_per_atom": -1.442, "structure_is_from": "the Materials Project"}, {"formula": "Na2Te", "space_group": "Fm-3m", "share_of_atoms": 0.375, "formation_energy_eV_per_atom": -1.104, "structure_is_from": "the Materials Project"}], "energy_above_that_mixture_meV_per_atom": -95}, "measured": ["Measured: band gap 1.2 eV (powder, optical absorption)."], "structure": {"cell": {"a": 4.213, "c": 22.2}, "sites": [["Na", "3a", 0, 0, 0], ["Sc", "3b", 0, 0, 0.5], ["Te", "6c", 0, 0, 0.241]], "relaxed_in": "r²SCAN+rVV10", "before_relaxation": {"source": "a calculated one, made by putting other elements into a structure from the Materials Project or the Crystallography Open Database and relaxing it with the learned potential PET-OMat", "space_group": "R-3m", "cell": {"a": 4.242, "c": 22.619}, "sites": [["Na", "3a", 0, 0, 0], ["Sc", "3b", 0, 0, 0.5], ["Te", "6c", 0, 0, 0.2399]]}}, "notes_on_the_results": {"notes": ["Through its 6 Te, Na shares edges with 6 Na and 6 Sc, and corners with 6 Sc. Through its 6 Te, Sc shares edges with 6 Na and 6 Sc, and corners with 6 Na.", "The relaxed crystal is itself among the listed phases, one built by analogy with a form of NaScS₂.", "No moments survive from a start with parallel spins.", "The band gap is indirect, from Γ to the zone-boundary point k = (0, 0.5, 1). The least direct gap lies at Γ. Here k is in the reciprocal axes of the conventional cell."], "on_the_method": {"known_error": "On compounds with a large volume per atom in our tests, it missed measured formation enthalpies by 0.06 eV per atom and volumes by 1.7% on average. Its competing phases and elements may have used any of our builds. Put on one zero, their energies agreed within 0.13 meV per atom in nine of ten, but about one magnetic run in fifty ended in another state."}}, "run_times": {"relaxation_and_ground_state": ["r²SCAN+rVV10 single point, 3 runs (4 atoms): from 6 s (108 k-points) to 12 s (100 k-points, spin-polarised) on 4 vCPUs (Intel Xeon), summing to 28 s.", "r²SCAN+rVV10 relaxation (4 atoms, 196 k-points, 5 steps): 16 s on 4 vCPUs (Intel Xeon).", "r²SCAN+rVV10 single point with band energies, 2 runs (4 atoms, 242 k-points): 9 s (bands at 32 k-points) and 17 s (bands at 150 k-points) on 4 vCPUs (Intel Xeon).", "r²SCAN+rVV10+SOC single point with band energies (4 atoms, 108 k-points, bands at 10 k-points): 12 s on 4 vCPUs (Intel Xeon).", "r²SCAN+rVV10+SOC single point with band energies (4 atoms, 108 k-points, with a search for the band edges over many further k-points): 7 s on 16 vCPUs (Intel Xeon).", "Together these used 7.3 vCPU-minutes."]}}